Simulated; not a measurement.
{"formula": "Ca2YIn", "space_group": "P4mm", "property": "plasma frequency and Fermi velocity", "method": {"name": "r²SCAN", "program": "The DFT code and BoltzTraP2 26.3.1", "known_error": "In our tests on 28 metals, its plasma frequencies missed the measured ones by 13% in the median and were mostly too high, most of all in the magnets Fe and FeSn, at 1.7 and 2.6 times the measured."}, "notes": ["BoltzTraP2 interpolated the bands from 680 irreducible k-points. The sums over the Fermi surface are at 300 K, without spin–orbit coupling, averaged over magnetic domains. The plasma frequency is Drude's, unscreened. All electrons are taken to have one mean free path λ, which isn't calculated. Correlations that make electrons heavier are left out.", "These are the figures of the magnetic order that is given, and can change much with that order."], "caution": "The crystal's structure or ground state is in some doubt; see the notes after the results.", "values": {"plasma_frequency_eV": 2.36, "rms_fermi_velocity_1e5_m_per_s": 3.12, "resistivity_times_mean_free_path_1e-16_ohm_m2": 31.3, "lowest_plasma_frequency_eV": 2.24, "highest_plasma_frequency_eV": 2.42, "resistivity_times_mean_free_path_along_best_axis_1e-16_ohm_m2": 30.9, "resistivity_times_mean_free_path_along_worst_axis_1e-16_ohm_m2": 32.0, "spin_polarisation_of_current_percent": -15}, "structure": {"cell": {"a": 3.734, "c": 9.735}, "sites": [["Ca", "1a", 0, 0, 0], ["Ca", "1b", 0.5, 0.5, 0.3143], ["Y", "1a", 0, 0, 0.5996], ["In", "1b", 0.5, 0.5, 0.7916]], "relaxed_in": "r²SCAN", "starting_structure": "a calculated one from the Alexandria database"}, "ground_state": {"method": "r²SCAN", "program": "dft", "energy_above_hull_meV_per_atom": 105, "magnetic_order": "ferromagnetic", "kind_of_order_is_decided_in_this_method": false}, "notes_on_the_results": {"notes": ["The plasma frequency is 2.42 eV in the ab plane and 2.24 along c, with a root mean square of 2.36.", "The resistivity times λ is 30.9 × 10⁻¹⁶ Ω m² in the ab plane and 32.0 along c, with a harmonic mean of 31.3.", "The mean plasma frequency is 1.54 eV for the majority spin and 1.79 eV for the minority spin, which add in squares. In these sums the two spins have 0.38 and 0.36 states per eV and atom, with root-mean-square velocities of 2.84 and 3.38 × 10⁵ m/s. With one relaxation time, the current's spin polarisation is 15%, in favour of the minority spin.", "The remaining notes are on the crystal's structure and ground state.", "The magnetic order is undecided, since an order that lay near or below parallel spins in rougher runs has no final run on this structure. DFT often gives a metal weak moments that the real one lacks, so this one's may not be real."]}, "run_times": {"this_property": ["r²SCAN single point with band energies, 5 runs (4 atoms, 1,560 k-points, spin-polarised): from 58 s (bands at 112 k-points) to 74 s (bands at 680 k-points) on 16 vCPUs, summing to 5.5 min.", "BoltzTraP2, band interpolation and Boltzmann transport, 3 runs (4 atoms, 8 bands): from 5 s (112 irreducible k-points) to 7 s (680 irreducible k-points) on 4 vCPUs (Intel Xeon), summing to 17 s.", "Together these used 89 vCPU-minutes."]}}